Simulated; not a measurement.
{"formula": "NbOF3", "space_group": "P2_12_12_1", "property": "dielectric response", "method": {"name": "r²SCAN perturbation theory, at 0 K", "program": "dft", "known_error": "In our tests against measurements, in r²SCAN, electronic permittivities under 5, in transition metals' compounds, were typically 10% off (4 crystals), and static ones under 20 were 4% off (85, mostly measured at room temperature)."}, "notes": ["The indices and the reflectance, at normal incidence, hold well below the gap and above the vibrations, and the polarisability is by Clausius and Mossotti's relation. A single permittivity is a mean over directions, and the single index and the reflectance follow from the mean electronic permittivity. The principal indices are listed lowest first, and the birefringence is their spread.", "Tensors have x along a and y in the plane of a and b, and a Born tensor is that of the atom at its site's listed position, with a row for each direction of the field. An element's sites are numbered in the structure's order.", "The listed frequencies are harmonic, at Γ and transverse, with each degenerate set given once. Stability away from Γ wasn't calculated.", "The static permittivity is for a cell that keeps its shape, so it leaves out any part from a piezoelectric strain.", "The remaining notes are on the crystal's structure and ground state.", "In a wide-gap oxide of Ti, V, Nb, Ta, Mo or W, the gap in r²SCAN is typically 0 to 15% below the measured edge of absorption, by our tests."], "values": {"static_permittivity": 10.7, "electronic_permittivity": 3.09, "ionic_permittivity": 7.63, "refractive_index": 1.76, "principal_refractive_indices": [1.681, 1.732, 1.856], "birefringence": 0.175, "reflectance_below_the_gap": 0.075, "electronic_polarisability_Å3_per_formula_unit": 6.52, "static_permittivity_tensor": [[7.94, 0, 0], [0, 11.8, 0], [0, 0, 12.4]], "electronic_permittivity_tensor": [[2.82, 0, 0], [0, 3.44, 0], [0, 0, 3.0]], "born_charges_e": [{"site": "Nb", "mean": 6.0, "tensor": [[5.44, -0.1, -0.3], [-0.02, 6.64, -0.1], [-0.47, 0.11, 5.92]]}, {"site": "O", "mean": -2.41, "tensor": [[-1.36, 1.05, 0.73], [1.63, -3.92, -2.2], [0.84, -1.6, -1.96]]}, {"site": "F1", "mean": -1.05, "tensor": [[-1.78, -0.17, 0.61], [-0.17, -0.63, 0.15], [0.35, 0.11, -0.74]]}, {"site": "F2", "mean": -1.46, "tensor": [[-1.53, -0.56, -0.9], [-0.57, -1.05, -0.52], [-1.14, -0.65, -1.8]]}, {"site": "F3", "mean": -1.08, "tensor": [[-0.78, 0.4, -0.49], [0.34, -1.04, 0.61], [-0.45, 0.68, -1.42]]}], "infrared_active_frequencies_cm-1": [100, 112, 113, 114, 122, 128, 130, 133, 140, 175, 181, 184, 195, 202, 236, 237, 238, 246, 263, 271, 275, 277, 293, 295, 296, 320, 335, 340, 350, 380, 462, 475, 521, 629, 636, 649, 668, 689, 692, 743, 939, 985], "permittivity_that_each_adds": [0.46, 0.01, 1.08, 0.13, 0.01, 0.0, 0.35, 0.0, 0.38, 0.12, 0.31, 0.01, 0.0, 0.44, 0.16, 0.03, 0.01, 0.68, 0.3, 0.07, 0.0, 0.55, 0.0, 0.01, 0.03, 0.06, 0.09, 0.02, 0.05, 0.01, 0.49, 0.22, 0.26, 0.18, 0.26, 0.02, 0.31, 0.0, 0.2, 0.2, 0.07, 0.03], "other_optical_frequencies_cm-1": [54, 75, 106, 137, 152, 194, 220, 234, 245, 277, 320, 459, 644, 687, 722], "highest_polar_longitudinal_frequency_cm-1": 1008}, "structure": {"cell": {"a": 4.983, "b": 5.74, "c": 9.299}, "sites": [["Nb", "4a", 0.1484, 0.0887, 0.1433], ["O", "4a", 0.0149, 0.38, 0.2425], ["F", "4a", 0.027, 0.8749, 0.7385], ["F", "4a", 0.1473, 0.6592, 0.4954], ["F", "4a", 0.2119, 0.1161, 0.5071]], "relaxed_in": "r²SCAN", "starting_structure": "a calculated one from the Materials Project"}, "ground_state": {"method": "r²SCAN", "program": "dft", "energy_above_hull_meV_per_atom": 0, "magnetic_order": "none"}, "notes_on_the_results": {"notes": ["Of the 7.63 that the ions add to the mean permittivity, 1.08 comes from the vibration at 113 cm⁻¹ (kinetic energy 47% F and 45% Nb) and 0.68 from that at 246 cm⁻¹ (46% F, 27% Nb and 27% O). The lowest vibration that adds 0.1 or more is at 100 cm⁻¹ (71% F, 17% Nb and 12% O), and adds 0.46. The polar vibrations' mean frequency, weighted by what each adds and taken over inverse squares, is 177 cm⁻¹.", "The lowest optical vibration's kinetic energy is 46% F and 45% Nb, and the highest one's 88% O."]}, "run_times": {"this_property": ["r²SCAN DFPT Γ-point phonons, permittivity and Born charges with their ground state (20 atoms, 36 k-points, further k-points of its own for the field's response): 51 s on 16 vCPUs (AMD EPYC)."]}}